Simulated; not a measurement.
{"material": "V₃Rh on SiGe(110)", "family": "metallic compounds on silicon and germanium", "design": {"semiconductor": "SiGe", "face": "(110)", "contact": "V3Rh"}, "name": "V₃Rh on SiGe(110)", "semiconductor": "SiGe", "semiconductor_face": "(110)", "contact": "V3Rh", "contact_structure": "relaxed from COD 1538188", "contact_space_group": "Pm-3n", "spin": "none, so any magnetic order is left out", "terminating_element": null, "segregated_element": null, "method": "Periodic cells of alternating semiconductor and contact, each with two interfaces and its own orientation of the contact, which takes the strain. The learned potential PET-MAD chose each cell's endings and arrangement. Our DFT code then relaxed all but the semiconductor's middle in r²SCAN (PAW, 480 eV). A barrier joins r²SCAN's Fermi level to the bulk's HSE06 band edges through the electrostatic potential in that middle, with spin–orbit coupling in the valence edge. It and the interface energy are means of the cell's two interfaces. The interface energy is against the bulk semiconductor and the strained contact, whose strain energy is the learned potential's, at the chemical potentials given, which are in the middle of any range that is left free, and against the pure element for any added atoms. That with no reservoir has each cell at the potentials that favour it least, of those that the two crystals allow. A relaxation has settled once its forces are under 0.12 eV/Å and the next step promises under 0.03 eV, or once they are under 0.35 eV/Å and two steps have gained under 0.03 eV.", "check_against_measurements": {"summary": "This method failed its comparison with measurements on such contacts. Against published barriers of 12 compound contacts on Si and Ge, half of them sputtered nitrides and most with one reading, it was 0.30 eV off (root mean square). The difference between two contacts was 0.36 eV off, which is worse than the 0.26 eV of predicting none, and had the right sign in only 7 of 18 pairs that differ by 0.2 eV or more. Three of the nitrides, including the worst miss, had an amorphous layer at the interface, which the calculation lacks, but it fails without them too. SiGe and interface energies are unchecked. So these values are this method's, and aren't known to be a real contact's.", "properties": {}}, "notes": ["every interface is clean and at 0 K; the search lets the outer 3 to 4 Å of each crystal mix, which for a reactive metal can take up most or all of the contact, as that may be only 11 Å thick", "the search is short and can miss the lowest arrangement, and the barriers have no image lowering or band bending", "the k-mesh is shifted to leave out the zone's centre, so states at a band's very edge aren't sampled; a negative barrier means that the Fermi level lies in the band, and its size is rough", "VASP supplied the band edges' small steps from the k-mesh to the true extrema, and the spin–orbit shift", "SiGe is an ordered crystal, which stands for the alloy with equal parts"], "caution": "Some of these results are doubtful; see the notes after them.", "electron_barrier_eV": 0.76, "hole_barrier_eV": 0.28, "hse06_band_gap_eV": 1.03, "interface_energy_J_per_m2": 0.62, "interface_energy_with_no_reservoir_J_per_m2": 0.74, "values_are": "means over the cells", "cells_without_a_result": 0, "barrier_standard_error_eV": 0.14, "barrier_standard_error_is": "from the 0.14 eV by which such a contact's cells usually scatter", "chemical_potentials_against_the_elements_eV": {"Si": 0.01, "Ge": 0.01, "V": -0.24, "Rh": -0.74}, "cells": [{"contact_face": "(110)", "contact_strains_percent": [1.2, 1.2], "area_angstrom2": 65.2, "formula": "Ge39Rh17Si40V47", "electron_barrier_eV": 0.76, "hole_barrier_eV": 0.28, "interface_energy_J_per_m2": 0.62, "rough_electron_barriers_at_the_semiconductors_upper_and_lower_faces_from_the_field_in_its_middle_eV": [0.69, 0.83], "k_mesh": [4, 4, 1], "largest_force_eV_per_angstrom": 0.116, "relaxation_settled": true, "thickest_mixed_layer_angstrom": 2.1, "contact_atoms": 64, "contact_atoms_over_3.6_angstrom_from_the_semiconductors": 35, "structure_from_the_learned_potential": {"lattice_angstrom": [[3.921, 5.545, 0.0], [-7.841, 5.545, 0.0], [0.727, -0.304, 37.973]], "species": ["V", "V", "V", "V", "V", "V", "V", "V", "V", "V", "V", "Ge", "Rh", "Rh", "Rh", "Rh", "Si", "Ge", "Si", "Si", "Si", "Ge", "Si", "Si", "Ge", "Ge", "Si", "Ge", "Ge", "Ge", "Si", "Si", "Ge", "Si", "Si", "Si", "Si", "Ge", "Ge", "Ge", "Si", "Si", "Si", "Ge", "Ge", "Ge", "Si", "Si", "Si", "Ge", "Ge", "Ge", "Si", "Si", "Si", "Ge", "Ge", "Ge", "Si", "Si", "Si", "Ge", "Ge", "Ge", "Si", "Si", "Si", "Ge", "Ge", "Ge", "Si", "Si", "Si", "Ge", "Ge", "Ge", "Ge", "Si", "Ge", "Ge", "Si", "Si", "Si", "Ge", "Ge", "Si", "Ge", "Si", "Rh", "V", "Ge", "Ge", "Ge", "Si", "Si", "V", "V", "V", "Si", "V", "V", "V", "V", "V", "V", "V", "V", "Rh", "Rh", "Rh", "Rh", "V", "V", "V", "V", "V", "V", "V", "V", "V", "V", "V", "V", "Rh", "Rh", "Rh", "Rh", "V", "V", "V", "V", "V", "V", "V", "V", "V", "V", "V", "V", "Rh", "Rh", "Rh", "Rh"], "cartesian_positions_angstrom": [[-4.324, 7.915, -15.249], [-3.426, 5.061, -15.25], [-0.436, 5.178, -15.219], [0.542, 2.368, -15.232], [-1.822, 9.331, -14.43], [-3.814, 10.694, -14.43], [0.114, 7.978, -14.37], [2.01, 6.557, -14.339], [1.512, 3.816, -13.653], [-5.284, 6.554, -13.675], [-1.443, 3.838, -13.638], [-2.396, 6.497, -13.558], [-3.735, 8.572, -12.8], [0.038, 1.678, -12.723], [0.001, 6.014, -12.706], [-3.879, 4.432, -12.365], [2.811, 5.142, -12.126], [-6.328, 5.012, -12.046], [-2.481, 2.353, -11.991], [-1.304, 8.077, -11.953], [-5.73, 8.036, -11.623], [-0.048, 3.854, -11.48], [-3.851, 5.416, -10.126], [-0.044, 0.04, -9.922], [-1.941, 6.917, -9.878], [1.886, 6.977, -9.755], [-0.012, 5.484, -9.717], [-5.78, 6.841, -9.588], [-3.9, 4.202, -7.98], [-3.921, 9.698, -7.933], [-1.936, 8.335, -7.928], [-1.992, 2.787, -7.796], [-0.006, 4.115, -7.756], [1.976, 2.768, -7.747], [-3.905, 5.522, -5.937], [-7.836, 5.526, -5.922], [-0.016, 5.559, -5.859], [-1.968, 6.963, -5.922], [-5.864, 6.9, -5.838], [1.96, 6.916, -5.868], [-1.96, 8.317, -3.921], [-5.881, 8.317, -3.921], [-1.96, 2.772, -3.921], [-3.921, 4.158, -3.921], [-3.921, 9.703, -3.921], [0.0, 4.158, -3.921], [-3.921, 5.545, -1.96], [0.0, 0.0, -1.96], [0.0, 5.545, -1.96], [-1.96, 6.931, -1.96], [-5.881, 6.931, -1.96], [1.96, 6.931, -1.96], [-1.96, 8.317, 0.0], [-5.881, 8.317, 0.0], [-1.96, 2.772, 0.0], [-3.921, 4.158, 0.0], [-3.921, 9.703, 0.0], [0.0, 4.158, 0.0], [-3.921, 5.545, 1.96], [-7.841, 5.545, 1.96], [0.0, 5.545, 1.96], [-1.96, 6.931, 1.96], [-5.881, 6.931, 1.96], [1.96, 6.931, 1.96], [-1.96, 8.317, 3.921], [1.96, 2.772, 3.921], [-1.96, 2.772, 3.921], [-3.921, 4.158, 3.921], [-3.921, 9.703, 3.921], [0.0, 4.158, 3.921], [-3.922, 5.523, 5.909], [-7.862, 5.503, 5.924], [0.018, 5.61, 5.819], [-1.978, 6.947, 5.914], [-5.89, 6.874, 5.872], [1.991, 6.949, 5.88], [0.068, 4.166, 7.676], [-1.928, 2.883, 7.775], [-3.943, 4.145, 7.888], [-4.001, 9.639, 7.906], [-2.013, 8.321, 7.905], [-5.918, 8.186, 7.882], [0.667, 5.147, 9.756], [-1.626, 1.73, 9.816], [-5.952, 6.627, 9.849], [-3.838, 5.397, 9.947], [-2.116, 7.109, 9.992], [3.671, 5.338, 10.023], [0.138, 7.137, 10.922], [2.173, 3.437, 11.087], [-0.421, 3.561, 11.22], [-3.279, 8.274, 11.91], [-3.253, 4.065, 11.934], [0.851, 1.388, 12.155], [1.045, 5.455, 12.213], [3.346, 4.842, 12.652], [-1.628, 2.035, 12.728], [-5.615, 4.843, 12.776], [-0.984, 7.46, 12.995], [-1.202, 4.805, 13.526], [0.801, 3.435, 13.58], [-5.075, 7.613, 13.614], [-3.176, 6.195, 13.665], [-2.627, 9.001, 14.355], [-3.598, 3.478, 14.443], [0.317, 0.703, 14.448], [1.315, 6.236, 14.481], [2.766, 4.143, 15.23], [-1.154, 2.781, 15.258], [-5.109, 5.523, 15.265], [-1.167, 6.873, 15.31], [-3.625, 7.619, 16.088], [0.315, 4.816, 16.089], [-2.653, 4.819, 16.078], [1.292, 2.071, 16.098], [0.799, 7.613, 16.925], [-3.134, 10.369, 16.904], [-1.171, 8.984, 16.906], [2.757, 6.225, 16.913], [-4.606, 6.209, 17.765], [-0.676, 3.448, 17.756], [-1.665, 6.21, 17.725], [2.272, 3.456, 17.746], [-3.129, 4.142, 18.577], [0.795, 1.376, 18.581], [-3.122, 8.298, 18.581], [0.793, 5.532, 18.583], [-5.575, 4.852, 19.378], [-1.646, 2.065, 19.396], [-0.669, 7.614, 19.455], [3.246, 4.839, 19.401], [-1.166, 4.832, 20.251], [-5.086, 7.619, 20.241], [-3.116, 6.222, 20.247], [0.796, 3.46, 20.246], [-2.658, 8.992, 21.09], [1.297, 6.209, 21.106], [-3.623, 3.438, 21.051], [0.302, 0.682, 21.093], [-1.154, 6.925, 21.94], [2.752, 4.152, 21.888], [-5.09, 5.539, 21.846], [-1.158, 2.75, 21.879]]}, "structure_relaxed_in_r2scan": {"lattice_angstrom": [[3.921, 5.545, 0.0], [-7.841, 5.545, 0.0], [0.708, -0.319, 37.979]], "species": ["V", "V", "V", "V", "V", "V", "V", "V", "V", "V", "V", "Ge", "Rh", "Rh", "Rh", "Rh", "Si", "Ge", "Si", "Si", "Si", "Ge", "Si", "Si", "Ge", "Ge", "Si", "Ge", "Ge", "Ge", "Si", "Si", "Ge", "Si", "Si", "Si", "Si", "Ge", "Ge", "Ge", "Si", "Si", "Si", "Ge", "Ge", "Ge", "Si", "Si", "Si", "Ge", "Ge", "Ge", "Si", "Si", "Si", "Ge", "Ge", "Ge", "Si", "Si", "Si", "Ge", "Ge", "Ge", "Si", "Si", "Si", "Ge", "Ge", "Ge", "Si", "Si", "Si", "Ge", "Ge", "Ge", "Ge", "Si", "Ge", "Ge", "Si", "Si", "Si", "Ge", "Ge", "Si", "Ge", "Si", "Rh", "V", "Ge", "Ge", "Ge", "Si", "Si", "V", "V", "V", "Si", "V", "V", "V", "V", "V", "V", "V", "V", "Rh", "Rh", "Rh", "Rh", "V", "V", "V", "V", "V", "V", "V", "V", "V", "V", "V", "V", "Rh", "Rh", "Rh", "Rh", "V", "V", "V", "V", "V", "V", "V", "V", "V", "V", "V", "V", "Rh", "Rh", "Rh", "Rh"], "cartesian_positions_angstrom": [[-4.267, 7.949, -15.287], [-3.399, 5.057, -15.287], [-0.398, 5.219, -15.233], [0.572, 2.41, -15.273], [-1.806, 9.326, -14.451], [-3.798, 10.707, -14.438], [0.128, 7.955, -14.376], [2.054, 6.561, -14.32], [1.555, 3.81, -13.684], [-5.233, 6.568, -13.696], [-1.425, 3.832, -13.628], [-2.427, 6.452, -13.544], [-3.72, 8.555, -12.815], [0.113, 1.718, -12.833], [0.002, 6.009, -12.732], [-3.836, 4.415, -12.357], [2.88, 5.129, -12.108], [-6.294, 5.006, -12.095], [-2.444, 2.366, -11.969], [-1.289, 8.059, -11.994], [-5.706, 8.018, -11.607], [-0.011, 3.847, -11.485], [-3.872, 5.392, -10.107], [-0.12, 0.06, -9.903], [-1.954, 6.908, -9.89], [1.827, 6.994, -9.716], [-0.027, 5.453, -9.66], [-5.819, 6.828, -9.574], [-3.933, 4.217, -7.949], [-3.958, 9.702, -7.921], [-1.962, 8.338, -7.92], [-2.035, 2.792, -7.759], [-0.038, 4.094, -7.722], [1.951, 2.756, -7.727], [-3.925, 5.54, -5.92], [-7.852, 5.523, -5.914], [-0.032, 5.557, -5.847], [-1.98, 6.966, -5.92], [-5.886, 6.9, -5.824], [1.944, 6.905, -5.855], [-1.96, 8.317, -3.921], [-5.881, 8.317, -3.921], [-1.96, 2.772, -3.921], [-3.921, 4.158, -3.921], [-3.921, 9.703, -3.921], [0.0, 4.158, -3.921], [-3.921, 5.545, -1.96], [0.0, 0.0, -1.96], [0.0, 5.545, -1.96], [-1.96, 6.931, -1.96], [-5.881, 6.931, -1.96], [1.96, 6.931, -1.96], [-1.96, 8.317, 0.0], [-5.881, 8.317, 0.0], [-1.96, 2.772, 0.0], [-3.921, 4.158, 0.0], [-3.921, 9.703, 0.0], [0.0, 4.158, 0.0], [-3.921, 5.545, 1.96], [-7.841, 5.545, 1.96], [0.0, 5.545, 1.96], [-1.96, 6.931, 1.96], [-5.881, 6.931, 1.96], [1.96, 6.931, 1.96], [-1.96, 8.317, 3.921], [1.96, 2.772, 3.921], [-1.96, 2.772, 3.921], [-3.921, 4.158, 3.921], [-3.921, 9.703, 3.921], [0.0, 4.158, 3.921], [-3.925, 5.522, 5.894], [-7.87, 5.509, 5.913], [0.024, 5.611, 5.812], [-1.979, 6.94, 5.901], [-5.893, 6.869, 5.856], [1.99, 6.959, 5.875], [0.074, 4.177, 7.676], [-1.927, 2.904, 7.756], [-3.957, 4.146, 7.866], [-3.996, 9.646, 7.895], [-2.018, 8.311, 7.878], [-5.907, 8.187, 7.848], [0.679, 5.174, 9.74], [-1.724, 1.755, 9.812], [-6.022, 6.61, 9.812], [-3.879, 5.4, 9.923], [-2.147, 7.109, 9.967], [3.552, 5.347, 9.997], [0.084, 7.119, 10.988], [2.151, 3.417, 11.059], [-0.439, 3.591, 11.223], [-3.291, 8.264, 11.914], [-3.189, 4.168, 11.96], [0.866, 1.386, 12.114], [1.044, 5.423, 12.197], [3.365, 4.857, 12.628], [-1.582, 1.979, 12.705], [-5.618, 4.848, 12.778], [-1.005, 7.452, 13.041], [-1.18, 4.814, 13.518], [0.812, 3.424, 13.586], [-5.099, 7.611, 13.621], [-3.166, 6.191, 13.678], [-2.632, 9.012, 14.358], [-3.562, 3.467, 14.429], [0.351, 0.742, 14.45], [1.316, 6.209, 14.472], [2.786, 4.154, 15.241], [-1.156, 2.775, 15.262], [-5.086, 5.51, 15.27], [-1.148, 6.884, 15.334], [-3.601, 7.604, 16.077], [0.322, 4.832, 16.1], [-2.625, 4.832, 16.077], [1.311, 2.069, 16.108], [0.81, 7.622, 16.921], [-3.111, 10.376, 16.899], [-1.151, 8.994, 16.905], [2.77, 6.239, 16.908], [-4.588, 6.221, 17.754], [-0.669, 3.463, 17.748], [-1.666, 6.208, 17.758], [2.282, 3.459, 17.739], [-3.117, 4.141, 18.578], [0.806, 1.38, 18.575], [-3.116, 8.302, 18.574], [0.809, 5.536, 18.588], [-5.567, 4.851, 19.385], [-1.634, 2.066, 19.412], [-0.658, 7.614, 19.434], [3.254, 4.839, 19.399], [-1.157, 4.829, 20.261], [-5.079, 7.616, 20.246], [-3.114, 6.218, 20.255], [0.799, 3.455, 20.255], [-2.642, 9.012, 21.074], [1.314, 6.223, 21.105], [-3.623, 3.435, 21.046], [0.314, 0.678, 21.081], [-1.132, 6.938, 21.915], [2.762, 4.165, 21.89], [-5.068, 5.545, 21.878], [-1.155, 2.752, 21.911]]}}], "notes_on_the_results": {"notes": ["in its cell the two crystals have mixed, so the interface isn't abrupt: the barrier there is that of the mixed layer found, and not of the contact's own crystal and face, and the interface energy includes the heat of that reaction, as far as this thin cell and short search let it go", "the search could add or remove atoms at the chemical potentials given, as if from a reservoir, and the interface energy includes what that gained; had the two crystals been their only source, with pure elements left over, the same cells would give 0.74 J/m², or less if those elements reacted in turn"]}, "run_times": ["structure search with the learned potential PET-MAD, 2 runs (143 to 205 atoms): 1,020 to 1,313 s each on 16 vCPUs (AMD EPYC).", "r²SCAN relaxation in our DFT code (143 atoms): 144 s on 16 vCPUs (AMD EPYC).", "r²SCAN single point in our DFT code (143 atoms): 864 s on 16 vCPUs (AMD EPYC)."]}